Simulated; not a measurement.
{"formula": "MnRh6SiAs3", "space_group": "P-6m2", "property": "relaxed structure and formation energy", "method": {"name": "r²SCAN", "program": "dft", "known_error": "On magnetic metals in our tests, it missed measured formation enthalpies by 0.08 eV per atom and volumes by 2% on average. Its competing phases and elements may have used any of our builds. Put on one zero, their energies agreed within 0.13 meV per atom in nine of ten, but about one magnetic run in fifty ended in another state."}, "notes": ["A learned potential took the relaxation's first steps, and DFT finished it. No distortion of lower symmetry was looked for, except any that an order of spins or orbitals brings, so the crystal may be unstable against one.", "The hull is built from a list of measured and predicted phases of these elements, in the same method. Most of those were relaxed by a learned potential and then loosely by DFT, which in a few left the potential's cell as it was.", "In our tests the cohesive energies of 22 transition metals missed by 0.4 eV per atom on average, and a compound carries its elements' errors in proportion.", "The states at the Fermi level are averaged over about 0.1 eV.", "A label such as Rh1 counts that element's sites, in the structure's order.", "Our list of phases has no other structure of this formula, so none was compared.", "r²SCAN can give a metal moments that are too large, or that the real one lacks, and can choose the wrong order."], "values": {"formation_energy_eV_per_atom": -0.608, "energy_above_hull_meV_per_atom": 5, "cohesive_energy_eV_per_atom": 5.08, "band_gap_eV": 0.0, "states_at_fermi_level_per_eV_per_atom": 0.41, "unenhanced_sommerfeld_coefficient_mJ_per_K2_per_mol_of_atoms": 0.96, "density_g_per_cm3": 9.49, "volume_Å3_per_atom": 14.72, "magnetic_order": "ferromagnetic", "kind_of_order_is_decided_in_this_method": true, "net_moment_μB_per_formula_unit": 4.7, "dimensions_of_bonding": 3, "is_polar": false, "nearest_neighbours_Å": {"Rh–As": 2.4, "Rh–Si": 2.47, "Mn–As": 2.94}, "neighbours": {"Mn": "6 As at 2.94 Å and 6 Rh at 3.05 Å [MnAs₆ trigonal prism]", "Rh1": "1 Si at 2.50 Å, 4 As at 2.52 Å and 6 Rh (4 at 2.85 and 2 at 2.88 Å)", "Rh2": "2 As at 2.40 Å, 2 Si at 2.47 Å, 6 Rh (4 at 2.85 and 2 at 2.94 Å) and 2 Mn at 3.05 Å", "Si": "9 Rh (6 at 2.47 and 3 at 2.50 Å) [tricapped trigonal prism]", "As": "6 Rh (2 at 2.40 and 4 at 2.52 Å) and 2 Mn at 2.94 Å"}, "shortest_distances_of_other_pairs_Å": {"Mn–Mn": 3.6, "Si–Si": 3.6}, "lowest_mixture_of_other_formulas": [{"formula": "Rh2As", "space_group": "Fm-3m", "share_of_atoms": 0.455, "formation_energy_eV_per_atom": -0.525, "structure_is_from": "the Materials Project"}, {"formula": "Rh2MnSi", "space_group": "Fm-3m", "share_of_atoms": 0.364, "formation_energy_eV_per_atom": -0.743, "structure_is_from": "the Materials Project"}, {"formula": "RhAs2", "space_group": "P2_1/c", "share_of_atoms": 0.182, "formation_energy_eV_per_atom": -0.568, "structure_is_from": "the Materials Project"}], "energy_above_that_mixture_meV_per_atom": 5}, "structure": {"cell": {"a": 7.206, "c": 3.602}, "sites": [["Mn", "1a", 0, 0, 0], ["Rh", "3j", 0.5334, 0.4666, 0], ["Rh", "3k", 0.1974, 0.8026, 0.5], ["Si", "1c", "1/3", "2/3", 0], ["As", "3k", 0.814, 0.186, 0.5]], "relaxed_in": "r²SCAN", "before_relaxation": {"source": "a guess, made by putting other elements into another crystal's structure, and relaxing or resizing it with learned potentials", "space_group": "P-6m2", "cell": {"a": 7.203, "c": 3.612}, "sites": [["Mn", "1a", 0, 0, 0], ["Rh", "3j", 0.533, 0.467, 0], ["Rh", "3k", 0.1971, 0.8029, 0.5], ["Si", "1c", "1/3", "2/3", 0], ["As", "3k", 0.8142, 0.1858, 0.5]]}}, "notes_on_the_results": {"notes": ["Through its 6 As, Mn shares faces with 2 Mn, edges with 12 Rh, and corners with 12 Rh. Through its 4 As, Rh1 shares edges with 2 Mn and 4 Rh, and corners with 4 Mn and 12 Rh (Rh–As–Rh 71 to 134°). Through its 2 As, Rh2 shares edges with 2 Mn, and corners with 10 Rh (Rh–As–Rh 71 to 134°). That count leaves out Si.", "The formation energy is relative to antiferromagnetic δ-Mn (lower in r²SCAN than its usual form), fcc Rh, diamond Si and black As (not its usual form).", "The relaxed crystal is itself among the listed phases, one built by analogy with a form of CaRh₆SiAs₃."]}, "run_times": {"relaxation_and_ground_state": ["The learned potential PET-OMat, first guess at the structure, which DFT may not use (11 atoms): 14 s on 4 vCPUs (AMD EPYC).", "r²SCAN single point, 3 runs (11 atoms, spin-polarised): from 15 s (112 k-points) to 27 s (432 k-points, light settings) on 4 vCPUs (AMD EPYC), summing to 68 s.", "r²SCAN single point, 8 runs (spin-polarised): from 15 s (11 atoms, 686 k-points) to 89 s (44 atoms, 192 k-points) on 16 vCPUs (AMD EPYC), summing to 5.2 min.", "r²SCAN relaxation, 3 runs (spin-polarised): from 17 s (11 atoms, 250 k-points, 5 steps) to 1.8 min (44 atoms, 75 k-points, 5 steps) on 16 vCPUs (AMD EPYC), summing to 2.7 min.", "r²SCAN single point with band energies (11 atoms, 768 k-points, bands at 132 k-points, spin-polarised): 34 s on 16 vCPUs (AMD EPYC).", "Together these used 2.3 vCPU-hours."]}}